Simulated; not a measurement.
{"formula": "Tl2CuMnS4", "space_group": "Fddd", "property": "relaxed structure and formation energy", "method": {"name": "r²SCAN", "program": "our DFT code", "known_error": "On compounds other than oxides and halides in our tests, it missed measured formation enthalpies by 0.06 eV per atom and volumes by 1.6% on average. Its competing phases and elements may have used any of our builds. Put on one zero, their energies agreed within 0.13 meV per atom in nine of ten, but about one magnetic run in fifty ended in another state."}, "notes": ["A learned potential took the relaxation's first steps, and DFT finished it. No distortion of lower symmetry was looked for, except any that an order of spins or orbitals brings, so the crystal may be unstable against one.", "The values with spin–orbit coupling rest on a further run, with no atom moved and the spins started along c. All the others leave it out. In our tests on six compounds, our DFT code and VASP differed by 0.01 eV per atom on average in the coupling's effect on the formation energy.", "The hull is built from a list of measured and predicted phases of these elements, in the same method. Most of those were relaxed by a learned potential and then loosely by DFT, which in a few left the potential's cell as it was.", "In our tests the cohesive energies of 22 transition metals missed by 0.4 eV per atom on average, and a compound carries its elements' errors in proportion.", "Without spin–orbit coupling, which lowers free atoms of Tl, Pb, Bi and Po, the cohesive energy is too high.", "Our list of phases has no other structure of this formula, so none was compared.", "r²SCAN can choose the wrong magnetic order, or give one to a crystal that really has none."], "caution": "Some of these results are doubtful; see the notes after them.", "structure": {"origin_choice": 2, "cell": {"a": 5.445, "b": 13.229, "c": 21.56}, "sites": [["Tl", "16g", 0.125, 0.125, 0.4438], ["Cu", "8a", 0.125, 0.125, 0.125], ["Mn", "8b", 0.125, 0.125, 0.625], ["S", "32h", 0.101, 0.2824, 0.9318]], "relaxed_in": "r²SCAN", "before_relaxation": {"source": "a calculated one, made by putting other elements into a structure from the Materials Project or the Crystallography Open Database and relaxing it with the learned potential PET-OMat", "space_group": "Fddd", "origin_choice": 2, "cell": {"a": 5.441, "b": 13.179, "c": 21.793}, "sites": [["Tl", "16g", 0.125, 0.125, 0.4453], ["Cu", "8a", 0.125, 0.125, 0.125], ["Mn", "8b", 0.125, 0.125, 0.625], ["S", "32h", 0.0986, 0.2816, 0.9317]]}}, "values": {"formation_energy_eV_per_atom": -0.496, "energy_above_hull_meV_per_atom": 54, "cohesive_energy_eV_per_atom": 3.38, "band_gap_eV": 0.52, "gap_is_direct": false, "least_direct_gap_eV": 0.66, "density_g_per_cm3": 5.61, "volume_Å3_per_atom": 24.27, "magnetic_order": "antiferromagnetic", "kind_of_order_is_decided_in_this_method": true, "net_moment_μB_per_formula_unit": 0.0, "formation_energy_with_spin_orbit_eV_per_atom": -0.456, "band_gap_with_spin_orbit_eV": 0.51, "dimensions_of_bonding": 3, "is_polar": false, "nearest_neighbours_Å": {"Mn–S": 2.12, "Cu–S": 2.29, "Tl–S": 3.19}, "neighbours": {"Tl": "8 S at 3.19 to 3.54 Å", "Cu": "4 S at 2.29 Å and 2 Mn at 2.72 Å [CuS₄ tetrahedron, angles 98 to 115°]", "Mn": "4 S at 2.12 Å and 2 Cu at 2.72 Å [MnS₄ tetrahedron]", "S": "1 Mn at 2.12 Å, 1 Cu at 2.29 Å (Mn–S–Cu 76°) and 4 Tl at 3.19 to 3.54 Å"}, "shortest_distances_of_other_pairs_Å": {"Tl–Cu": 3.87, "Tl–Mn": 3.87}, "lowest_mixture_of_other_formulas": [{"formula": "CuMn2S4", "space_group": "Fd-3m", "share_of_atoms": 0.438, "formation_energy_eV_per_atom": -0.788, "structure_is_by_analogy": true}, {"formula": "Tl4S3", "space_group": "P2_1/c", "share_of_atoms": 0.328, "formation_energy_eV_per_atom": -0.382, "structure_is_from": "the Materials Project"}, {"formula": "TlCu2S3", "space_group": "Cc", "share_of_atoms": 0.188, "formation_energy_eV_per_atom": -0.317, "structure_is_from": "Alexandria"}, {"formula": "Tl2S", "space_group": "P3", "share_of_atoms": 0.047, "formation_energy_eV_per_atom": -0.436, "structure_is_from": "the Materials Project"}], "energy_above_that_mixture_meV_per_atom": 54}, "notes_on_the_results": {"notes": ["Through its 8 S, Tl shares faces with 2 Tl, edges with 6 Tl, 2 Cu and 3 Mn, and corners with 4 Tl, 4 Cu and 2 Mn. Through its 4 S, Cu shares edges with 4 Tl and 2 Mn, and corners with 8 Tl. Through its 4 S, Mn shares edges with 6 Tl and 2 Cu, and corners with 4 Tl.", "The formation energy is relative to hcp Tl, fcc Cu, antiferromagnetic δ-Mn (lower in r²SCAN than its usual form) and orthorhombic S₈.", "The band gap is indirect, from the zone-boundary point k = (0.5, 0.5, 0.5) to a point near k = (0.34, 1, 0.95). The least direct gap lies at the zone-boundary point k = (0.5, 0.5, 0.5). Here k is in the reciprocal axes of the conventional cell.", "Without a U, the gap in r²SCAN of a compound with moments on an open d shell can be several times too narrow."]}, "run_times": {"relaxation_and_ground_state": ["The learned potential PET-OMat, first guess at the structure, which DFT may not use (16 atoms): 12 s on 4 vCPUs (AMD EPYC).", "Our DFT code, r²SCAN single point, 2 runs (16 atoms): 17 s (80 k-points, light settings) and 43 s (45 k-points, spin-polarised) on 4 vCPUs (Intel Xeon).", "Our DFT code, r²SCAN single point, 13 runs (spin-polarised, light settings): from 10 s (16 atoms, 80 k-points) to 1.7 min (32 atoms, 60 k-points) on 16 vCPUs, summing to 7.9 min.", "Our DFT code, r²SCAN relaxation, 5 runs (16 atoms, spin-polarised): from 24 s (160 k-points, 2 steps) to 56 s (81 k-points, 7 steps) on 16 vCPUs, summing to 3.5 min.", "Our DFT code, r²SCAN single point with band energies, 4 runs (16 atoms, spin-polarised): from 32 s (45 k-points, bands at 13 k-points) to 95 s (160 k-points, bands at 77 k-points) on 16 vCPUs (Intel Xeon), summing to 3.5 min.", "Our DFT code, r²SCAN+SOC single point with band energies (16 atoms, 45 k-points, bands at 13 k-points): 52 s on 16 vCPUs (Intel Xeon).", "Together these used 4.3 vCPU-hours."]}}